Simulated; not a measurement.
{"formula": "LiCl", "space_group": "P6_3mc", "property": "phonon spectrum", "method": {"name": "harmonic phonons by finite displacements in r²SCAN", "program": "The DFT code for the forces and phonopy 4.13 for the interpolation, with our own scripts for the force constants and sums", "known_error": "In our tests of r²SCAN on insulators without moments, the highest optical frequency at Γ, without any longitudinal shift, was typically 1.3% from the measured one (91 crystals) and the entropy at 298 K 1.2% (62), with nine in ten within about 6 and 4%, but one soft polar mode was 30% too low."}, "notes": ["The force constants are from frozen waves at 12 distinct wavevectors, on a superlattice that is at least 15 Å across.", "The LO–TO splitting is from Born charges and ε∞ found by perturbation theory with r²SCAN.", "The optical frequencies at Γ are without the shift of the longitudinal modes.", "The sums over the modes are given whether or not the crystal survives to each temperature, and leave out anharmonicity and thermal expansion.", "An instability between the calculated wavevectors could be missed, as could a weak one to a uniform strain.", "The Debye temperature is that of a Debye spectrum with the same mean frequency, and can lie far from the usual one, which rests on the sound waves.", "The dispersion's lines are in the reciprocal axes of the conventional cell, and run from Γ up to the wave that doubles the primitive cell. A point with * is interpolated, which is least sure for the lowest branches, and can make a real mode imaginary. At ζ = 0 the longitudinal modes have their shift for that direction.", "The remaining notes are on the crystal's structure and ground state.", "The gap of a halide in r²SCAN is typically 25 to 35% too narrow, by our tests."], "structure": {"cell": {"a": 3.895, "c": 6.227}, "sites": [["Li", "2b", "1/3", "2/3", 0], ["Cl", "2b", "1/3", "2/3", 0.3811]], "relaxed_in": "r²SCAN", "starting_structure": "a calculated one from the Materials Cloud three-dimensional crystals database, as copied in the data set Massive Atomic Diversity"}, "values": {"has_imaginary_modes": false, "highest_frequency_cm-1": 445, "optical_frequencies_at_gamma_cm-1": [75, 75, 191, 312, 326, 326, 330, 330, 375], "highest_longitudinal_frequency_at_gamma_cm-1": 445, "frequencies_at_zone_boundary_cm-1": {"A": [54, 54, 54, 54, 126, 126, 328, 328, 328, 328, 409, 409], "M": [68, 101, 110, 143, 164, 181, 315, 320, 323, 326, 387, 387], "L": [87, 87, 93, 93, 188, 188, 316, 316, 324, 324, 403, 403]}, "dispersion_cm-1": {"(ζ, 0, 0)": {"ζ = 0": [0, 0, 0, 75, 75, 191, 312, 325, 325, 330, 375, 445], "ζ = 1/8*": [27, 29, 58, 81, 98, 188, 312, 324, 329, 331, 370, 440], "ζ = 1/4": [49, 59, 95, 109, 135, 179, 312, 324, 328, 330, 367, 427], "ζ = 3/8*": [63, 86, 107, 146, 152, 176, 313, 322, 323, 327, 372, 409], "ζ = 1/2": [68, 101, 110, 143, 164, 181, 315, 320, 323, 326, 387, 387]}, "(ζ, ζ, 0)": {"ζ = 0": [0, 0, 0, 75, 75, 191, 312, 325, 325, 330, 375, 445], "ζ = 1/6*": [67, 68, 107, 121, 137, 176, 312, 323, 326, 337, 365, 417], "ζ = 1/4": [97, 100, 136, 140, 153, 170, 314, 320, 329, 335, 364, 389], "ζ = 1/3*": [116, 121, 121, 158, 162, 162, 317, 317, 332, 334, 369, 369], "ζ = 1/2": [68, 101, 110, 143, 164, 181, 315, 320, 323, 326, 387, 387]}, "(0, 0, ζ)": {"ζ = 0": [0, 0, 0, 75, 75, 191, 325, 325, 330, 330, 375, 435], "ζ = 1/8*": [15, 15, 33, 74, 74, 186, 326, 326, 330, 330, 378, 433], "ζ = 1/4": [30, 30, 66, 70, 70, 172, 326, 326, 329, 329, 386, 428], "ζ = 3/8*": [43, 43, 63, 63, 97, 151, 327, 327, 329, 329, 398, 420], "ζ = 1/2": [54, 54, 54, 54, 126, 126, 328, 328, 328, 328, 409, 409]}}, "density_of_states": {"bin_width_cm-1": 25, "percent_of_modes": [0, 2, 6, 13, 10, 7, 7, 6, 0, 0, 0, 0, 18, 16, 3, 8, 5, 1]}, "mean_frequency_cm-1": 232, "mean_frequency_by_element_cm-1": {"Li": 321, "Cl": 142}, "debye_temperature_of_the_mean_frequency_K": 444, "widest_gap_cm-1": 120, "branch_groups": [{"branches": 6, "range_cm-1": [0, 191], "kinetic_energy_percent": {"Cl": 89, "Li": 11}}, {"branches": 4, "range_cm-1": [311, 337], "kinetic_energy_percent": {"Li": 86, "Cl": 14}}, {"branches": 2, "range_cm-1": [364, 445], "kinetic_energy_percent": {"Li": 95}}], "zero_point_energy_meV_per_atom": 43.1, "vibrational_free_energy_meV_per_atom": {"50 K": 43, "100 K": 40, "200 K": 24, "298 K": 0, "600 K": -117, "1000 K": -330}, "vibrational_entropy_J_per_K_mol_atoms": {"50 K": 3.0, "100 K": 9.0, "200 K": 20.0, "298 K": 28.3, "600 K": 44.5, "1000 K": 57.0}, "isochoric_heat_capacity_J_per_K_mol_atoms": {"50 K": 5.8, "100 K": 12.0, "200 K": 19.3, "298 K": 22.0, "600 K": 24.2, "1000 K": 24.7}, "isochoric_specific_heat_at_298_K_J_per_g_K": 1.04, "mean_on_site_force_constant_N_per_m": {"Li": 45, "Cl": 56}, "rms_displacement_along_one_axis_at_298_K_Å": {"Li": 0.171, "Cl": 0.154}, "rms_displacement_along_one_axis_at_0_K_Å": {"Li": 0.097, "Cl": 0.066}, "rms_displacement_by_axis_at_298_K_Å": {"Li": {"c": 0.177, "perpendicular to c": 0.168}, "Cl": {"c": 0.157, "perpendicular to c": 0.153}}}, "measured": ["Measured on LiCl (Fm-3m): Debye temperature 422 K (calorimetric, limit T to 0 K).", "Measured on LiCl (Fm-3m): Debye temperature 420 K.", "Measured on LiCl (Fm-3m): Debye temperature 422 K.", "Measured on LiCl (Fm-3m): heat capacity 47.99 J/(mol K) (298 K).", "Measured on LiCl (Fm-3m): heat capacity 50.04 J/(mol K).", "Measured on LiCl (Fm-3m): heat capacity 48.1 J/(mol K), or 24.05 J/(K·mol of atoms) (300 K).", "Measured on LiCl (Fm-3m): highest zone-centre phonon 201 cm⁻¹ (film, far-infrared transmission).", "Measured on LiCl (NaCl type, Fm-3m): standard entropy 59.29 J/(mol K) (298 K).", "Measured on LiCl (cubic, Fm-3m): standard entropy 59.3 J/(mol K) (298 K).", "Measured on LiCl (Fm-3m): standard entropy 59.33 J/(mol K) (298.15 K).", "Measured on LiCl (NaCl type, Fm-3m): zone-centre LO phonon 398 cm⁻¹ (infrared reflectivity oscillator fit).", "Measured on LiCl (Fm-3m): zone-centre LO phonon 398 cm⁻¹ (derived from TO frequency and measured dielectric constants, Lyddane-Sachs-Teller relation)."], "ground_state": {"method": "r²SCAN", "program": "dft", "energy_above_hull_meV_per_atom": 0, "magnetic_order": "none"}, "notes_on_the_results": {"notes": ["The zone's boundary is listed only where a wave doubles the cell. The softest mode there has 84% of its kinetic energy on Cl and 16% on Li, and moves the atoms mostly perpendicular to c."]}, "run_times": {"this_property": ["r²SCAN single point, 49 runs: from 5 s (4 atoms, 192 k-points) to 19 s (16 atoms, 48 k-points) on 4 vCPUs (AMD EPYC), summing to 11 min.", "r²SCAN DFPT permittivity and Born charges with their ground state (4 atoms, 144 k-points, further k-points of its own for the field's response): 7 s on 4 vCPUs (AMD EPYC).", "phonopy, phonon spectrum and thermal properties from given force constants (4 atoms): 2 s on 4 vCPUs (AMD EPYC).", "phonopy, phonon density of states from given force constants (4 atoms): 2 s on 4 vCPUs (AMD EPYC).", "phonopy, phonon dispersion from given force constants (4 atoms): 2 s on 4 vCPUs (AMD EPYC).", "Together these used 45 vCPU-minutes."]}}